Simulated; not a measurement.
{"formula": "MgB9N", "space_group": "R-3m", "property": "core-level binding energy in X-ray photoemission", "of": {"line": "N 1s"}, "method": {"name": "HSE06 without the valence electrons' spin–orbit coupling, with a core electron taken out of one atom in a supercell of 88 atoms, and the valence electrons relaxed (ΔSCF)", "program": "dft", "known_error": "In our tests without moments, this calculation in HSE06 missed 25 measured lines of B to Ti by 0.45 eV on average, mostly on the low side."}, "notes": ["The hole leaves the supercell charged. The DFT code adds 0.34 eV for its periodic images, with the electrons' permittivity of 6.7 to 7.3 that it gives in r²SCAN.", "Counted from the valence band's top, an energy tells as much of that top as of the atom's charge, and a spectrum that is counted from the Fermi level would lie higher.", "The energies are the calculation's own, with no measured line to set their scale. In the supercell, the DFT code's search for a lower state of the electrons was off. Satellites, vibrations and surfaces are left out.", "The remaining notes are on the crystal's structure and ground state.", "The gap in r²SCAN is typically 20 to 30% too narrow, by our tests."], "structure": {"cell": {"a": 5.478, "c": 19.987}, "sites": [["Mg", "6c", 0, 0, 0.1959], ["B", "18h", 0.1059, 0.8941, 0.5362], ["B", "18h", 0.1078, 0.8922, 0.0676], ["B", "18h", 0.1562, 0.8438, 0.6827], ["N", "6c", 0, 0, 0.3004]], "relaxed_in": "r²SCAN", "starting_structure": "a measured one from the Crystallography Open Database"}, "values": {"binding_energy_from_the_valence_band_top_eV": 396.06, "counted_from": "the valence band's top"}, "ground_state": {"method": "r²SCAN", "program": "dft", "energy_above_hull_meV_per_atom": 0, "magnetic_order": "none"}, "notes_on_the_results": {"notes": ["The same calculation in plain r²SCAN gives 396.92 eV. Part of that difference is the core's own, and alike in all of the element's crystals.", "The energies include +0.12 eV, by which a finer search of the k-points moves their zero in the ground state's own functional."]}, "run_times": {"this_property": ["HSE06 single point (22 atoms, 108 k-points): 13 s on 16 vCPUs (AMD EPYC).", "r²SCAN DFPT permittivity and Born charges with their ground state (22 atoms, 128 k-points, 128-point k-mesh for the density and further k-points of its own for the field's response): 10 s on 16 vCPUs (AMD EPYC).", "pydefect, image-charge correction: 2 s on 4 vCPUs (AMD EPYC).", "HSE06 ΔSCF core-level binding energy from a ground state and a spin-polarised core-hole run (88 atoms, 3×3×3 k-mesh): 13 min on 16 vCPUs (AMD EPYC).", "r²SCAN single point (22 atoms, 108 k-points): 6 s on 4 vCPUs (AMD EPYC).", "r²SCAN ΔSCF core-level binding energy from a ground state and a spin-polarised core-hole run (88 atoms, 3×3×3 k-mesh): 40 s on 16 vCPUs (AMD EPYC).", "Together these used 3.8 vCPU-hours."]}}